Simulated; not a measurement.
{"formula": "Ag2CdGeSe4", "space_group": "I-42m", "property": "point defect", "of": {"defect": "Li on Cd's site"}, "method": {"name": "HSE06 supercell at one k-point, with the atoms held where r²SCAN+rVV10 left them after a search in PBEsol, and corrected for its size", "program": "VASP 6.6.1, with our DFT code for the band gap and the permittivities, our DFT code for the step to the valence-band top, and pydefect 0.10.1 for the correction", "known_error": "Only two deep acceptors' levels were checked, which were 0.06 and 0.13 eV deeper than measured. Any check of this hybrid's levels against measurement, here or in the notes, used r²SCAN's step from the supercell's highest filled level to the valence-band top. None was repeated with the hybrid's own step, which is used here. That step is calculated in our DFT code, and is taken to be the same in VASP."}, "notes": ["Charges from +1 to −1 were calculated, in a supercell of 48 atoms whose images lie 11.1 Å apart. There, at one mean-value k-point, away from Γ, VASP relaxed eight defect structures with PBEsol, and then, with r²SCAN+rVV10, the best at each charge that the defect held. A relaxation stops, often at its first step in the second functional, once it is predicted to gain under 4 meV more in the first or 8 meV in the second, and that gain is counted. One that runs out of steps may have up to 50 meV left. The size correction (after Kumagai and Oba) uses a static permittivity of 10.2 to 11.7 by axis, from our DFT code's perturbation theory with r²SCAN. That functional gives this crystal a direct gap of only 0.32 eV, so the permittivity is a rough one, from a coarse k-mesh that avoids the points of high symmetry.", "Only the nearest neighbours are listed, so longer bonds may be left out.", "A shallow level's depth isn't the hybrid's own, since the model takes its mass and permittivity from the study in r²SCAN.", "The remaining notes are on the crystal's structure and ground state.", "r²SCAN+rVV10 puts Cu's and Ag's filled d levels too high, so such a compound's gap is typically 0.6 to 1.1 eV too narrow, and can close."], "values": {"host_band_gap_eV": 0.88, "stable_charges": [0, -1], "transition_levels": [{"charges": "0/-1", "above_valence_band_eV": 0.05, "below_conduction_band_eV": 0.82, "kind": "shallow acceptor"}]}, "structure": {"cell": {"a": 5.856, "c": 12.126}, "sites": [["Ag", "4d", 0, 0.5, 0.25], ["Cd", "2a", 0, 0, 0], ["Ge", "2b", 0, 0, 0.5], ["Se", "8i", 0.2286, 0.2286, 0.3812]], "relaxed_in": "r²SCAN+rVV10", "starting_structure": "a calculated one, made by putting other elements into a structure from the Materials Project or the Crystallography Open Database and relaxing it with the learned potential PET-OMat"}, "ground_state": {"method": "r²SCAN+rVV10", "program": "our DFT code", "energy_above_hull_meV_per_atom": 21, "magnetic_order": "none"}, "notes_on_the_results": {"notes": ["VASP then ran HSE06 on two of the defect's structures and on the perfect cell, with the atoms held. Those are the states that were stable in r²SCAN or might become so, and the hybrid hasn't tested any other charge. The valence-band top is the perfect cell's highest level, moved by HSE06's own step from its k-point to the true top, and the gap of 0.9 eV is HSE06's by our DFT code. The step from the perfect cell's highest filled level to the valence-band top is 0.25 eV, by two HSE06 runs in our DFT code on r²SCAN+rVV10's structures: the perfect supercell at its one k-point, and the crystal's own cell on a k-mesh. Having only one k-point shifts that level, usually downwards through the exact exchange, and counting the step from it cancels that error.", "As the Fermi level rises through the gap, the defect's charge goes from 0 to −1. (0/−1) is shallow: no deeper state of its hole was found, and a hydrogen-like model with a calculated band mass of 0.49 free-electron masses binds it by roughly 0.053 eV. No positive state was found to be stable in the gap.", "Counting from the valence-band top, the study from r²SCAN+rVV10's energies, in the same gap, has (0/−1) shallow, about 0.053 eV from the valence-band top by a hydrogen-like model.", "At a charge of −1, it has 4 Se at 2.60 Å, where Cd had 4 Se at 2.67 Å."]}, "run_times": {"this_property": ["Our DFT code, r²SCAN single point, 2 runs (8 atoms): 10 s (75 k-points) and 18 s (200 k-points) on 4 vCPUs (AMD EPYC).", "Our DFT code, r²SCAN single point with band energies, 3 runs (8 atoms): from 12 s (147 k-points, bands at 3 k-points) to 26 s (147 k-points, bands at 70 k-points) on 4 vCPUs (AMD EPYC), summing to 50 s.", "Our DFT code, HSE06 single point with band energies (8 atoms, 75 k-points, bands at 1 k-point): 52 s on 16 vCPUs (AMD EPYC).", "Our DFT code, HSE06 single point (8 atoms, 75 k-points): 32 s on 16 vCPUs (AMD EPYC).", "Our DFT code, r²SCAN DFPT permittivity and Born charges with their ground state (8 atoms, 75 k-points): 15 min on 4 vCPUs (AMD EPYC).", "Our DFT code, r²SCAN DFPT Γ-point phonons with their ground state (8 atoms, 75 k-points): 15 min on 16 vCPUs (AMD EPYC).", "pydefect, finite-size charge corrections, 9 runs: 2 to 3 s each on 4 vCPUs (AMD EPYC), summing to 23 s.", "Our DFT code, HSE06 single point of the perfect supercell for the step to the valence-band top (48 atoms, 1 k-point): 18 s on 16 vCPUs (Intel Xeon).", "Our DFT code, HSE06 single point with band edges for the step to the valence-band top (8 atoms, 100 k-points): 39 s on 16 vCPUs (Intel Xeon).", "Its runs, timed or not, include those on the perfect crystal, and the semilocal search for the defect's structures."]}}